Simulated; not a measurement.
{"formula": "C13H15BrO3", "space_group": "P2_1", "property": "electric field gradients and quadrupole couplings", "method": {"name": "r²SCAN+rVV10", "program": "dft", "known_error": "In our tests on 74 crystals, 83 quadrupole couplings of various elements lay typically 10% from the measured ones, and within 25% four times in five, though small ones can be far off."}, "notes": ["The gradients are for atoms at rest. Vzz is the tensor's principal value of largest size. A coupling is the size of eQVzz/h, for the isotope's tabulated quadrupole moment Q (Stone, IAEA, INDC(NDS)-0833, 2021). A site's number counts its element's sites in the structure's order.", "Our tests had no ²H. Where water or a CH₃, NH₃ or NH₄ group turns, a measured coupling is an average, and can be far smaller.", "The remaining notes are on the crystal's structure and ground state.", "In a crystal of molecules, the gap in r²SCAN+rVV10 was typically 35 to 45% narrower than by G₀W₀ in our tests."], "caution": "Some of these results are doubtful; see the notes after them.", "values": {"sites": {"C1": {"Vzz_1e21_V_per_m2": -0.46, "asymmetry": 0.81}, "C2": {"Vzz_1e21_V_per_m2": 2.74, "asymmetry": 0.61}, "C3": {"Vzz_1e21_V_per_m2": -0.36, "asymmetry": 0.95}, "C4": {"Vzz_1e21_V_per_m2": 1.42, "asymmetry": 0.27}, "C5": {"Vzz_1e21_V_per_m2": 2.97, "asymmetry": 0.87}, "C6": {"Vzz_1e21_V_per_m2": 0.8, "asymmetry": 0.74}, "C7": {"Vzz_1e21_V_per_m2": 1.79, "asymmetry": 0.74}, "C8": {"Vzz_1e21_V_per_m2": -3.32, "asymmetry": 0.59}, "C9": {"Vzz_1e21_V_per_m2": 1.86, "asymmetry": 0.09}, "C10": {"Vzz_1e21_V_per_m2": 3.42, "asymmetry": 0.32}, "C11": {"Vzz_1e21_V_per_m2": -3.36, "asymmetry": 0.67}, "C12": {"Vzz_1e21_V_per_m2": -4.81, "asymmetry": 0.99}, "C13": {"Vzz_1e21_V_per_m2": 1.77, "asymmetry": 0.3}, "H1": {"Vzz_1e21_V_per_m2": 2.74, "asymmetry": 0.03, "isotope": "2H", "quadrupole_coupling_size_MHz": 0.19, "highest_NQR_line_MHz": 0.144}, "H2": {"Vzz_1e21_V_per_m2": 2.72, "asymmetry": 0.03, "isotope": "2H", "quadrupole_coupling_size_MHz": 0.188, "highest_NQR_line_MHz": 0.142}, "H3": {"Vzz_1e21_V_per_m2": 2.82, "asymmetry": 0.04, "isotope": "2H", "quadrupole_coupling_size_MHz": 0.195, "highest_NQR_line_MHz": 0.148}, "H4": {"Vzz_1e21_V_per_m2": 2.77, "asymmetry": 0.03, "isotope": "2H", "quadrupole_coupling_size_MHz": 0.191, "highest_NQR_line_MHz": 0.145}, "H5": {"Vzz_1e21_V_per_m2": 2.92, "asymmetry": 0.08, "isotope": "2H", "quadrupole_coupling_size_MHz": 0.202, "highest_NQR_line_MHz": 0.155}, "H6": {"Vzz_1e21_V_per_m2": 2.74, "asymmetry": 0.03, "isotope": "2H", "quadrupole_coupling_size_MHz": 0.19, "highest_NQR_line_MHz": 0.144}, "H7": {"Vzz_1e21_V_per_m2": 2.74, "asymmetry": 0.04, "isotope": "2H", "quadrupole_coupling_size_MHz": 0.189, "highest_NQR_line_MHz": 0.144}, "H8": {"Vzz_1e21_V_per_m2": 2.8, "asymmetry": 0.04, "isotope": "2H", "quadrupole_coupling_size_MHz": 0.193, "highest_NQR_line_MHz": 0.147}, "H9": {"Vzz_1e21_V_per_m2": 2.76, "asymmetry": 0.03, "isotope": "2H", "quadrupole_coupling_size_MHz": 0.191, "highest_NQR_line_MHz": 0.144}, "H10": {"Vzz_1e21_V_per_m2": 2.65, "asymmetry": 0.07, "isotope": "2H", "quadrupole_coupling_size_MHz": 0.183, "highest_NQR_line_MHz": 0.141}, "H11": {"Vzz_1e21_V_per_m2": 2.83, "asymmetry": 0.08, "isotope": "2H", "quadrupole_coupling_size_MHz": 0.196, "highest_NQR_line_MHz": 0.151}, "H12": {"Vzz_1e21_V_per_m2": 2.62, "asymmetry": 0.06, "isotope": "2H", "quadrupole_coupling_size_MHz": 0.181, "highest_NQR_line_MHz": 0.138}, "H13": {"Vzz_1e21_V_per_m2": 2.6, "asymmetry": 0.07, "isotope": "2H", "quadrupole_coupling_size_MHz": 0.179, "highest_NQR_line_MHz": 0.137}, "H14": {"Vzz_1e21_V_per_m2": 2.86, "asymmetry": 0.08, "isotope": "2H", "quadrupole_coupling_size_MHz": 0.198, "highest_NQR_line_MHz": 0.152}, "H15": {"Vzz_1e21_V_per_m2": 3.06, "asymmetry": 0.19, "isotope": "2H", "quadrupole_coupling_size_MHz": 0.211, "highest_NQR_line_MHz": 0.168}, "O1": {"Vzz_1e21_V_per_m2": 17.1, "asymmetry": 0.94, "isotope": "17O", "quadrupole_coupling_size_MHz": 10.6, "highest_NQR_line_MHz": 2.82}, "O2": {"Vzz_1e21_V_per_m2": 17.1, "asymmetry": 0.96, "isotope": "17O", "quadrupole_coupling_size_MHz": 10.6, "highest_NQR_line_MHz": 2.83}, "O3": {"Vzz_1e21_V_per_m2": -15.8, "asymmetry": 0.97, "isotope": "17O", "quadrupole_coupling_size_MHz": 9.79, "highest_NQR_line_MHz": 2.6}, "Br": {"Vzz_1e21_V_per_m2": 74.2, "asymmetry": 0.09, "Vzz_axis": "towards a neighbouring C", "isotope": "79Br", "quadrupole_coupling_size_MHz": 554, "highest_NQR_line_MHz": 277}}}, "structure": {"cell": {"a": 11.331, "b": 4.719, "c": 12.423, "beta": 111.35}, "sites": [["C", "2a", 0.0803, -0.0796, 0.2312], ["C", "2a", 0.1967, 0.064, 0.2278], ["C", "2a", 0.226, 0, 0.1221], ["C", "2a", 0.2023, 0.1912, 0.7634], ["C", "2a", 0.2257, 0.1135, 0.6644], ["C", "2a", 0.2554, 0.3137, 0.4209], ["C", "2a", 0.2713, 0.2357, 0.3103], ["C", "2a", 0.2817, 0.3925, 0.8323], ["C", "2a", 0.3241, 0.225, 0.6357], ["C", "2a", 0.3432, 0.1441, 0.5253], ["C", "2a", 0.3811, 0.5062, 0.8066], ["C", "2a", 0.3794, 0.7094, 0.9692], ["C", "2a", 0.4052, 0.4259, 0.7103], ["H", "2a", 0.0027, 0.4827, 0.8439], ["H", "2a", 0.09, 0.6901, 0.2253], ["H", "2a", 0.0606, -0.0346, 0.309], ["H", "2a", 0.1468, 0.0599, 0.0434], ["H", "2a", 0.1258, 0.0976, 0.7837], ["H", "2a", 0.158, 0.285, 0.4162], ["H", "2a", 0.24, 0.7716, 0.1159], ["H", "2a", 0.3104, 0.112, 0.1226], ["H", "2a", 0.2775, 0.5386, 0.4391], ["H", "2a", 0.3201, 0.9192, 0.5089], ["H", "2a", 0.3529, 0.33, 0.2975], ["H", "2a", 0.3368, 0.9195, 0.9608], ["H", "2a", 0.4427, 0.6649, 0.0575], ["H", "2a", 0.4848, 0.5102, 0.6917], ["H", "2a", 0.4871, 0.3635, 0.5123], ["O", "2a", 0.2813, 0.4988, 0.9342], ["O", "2a", 0.4486, 0.6886, 0.8927], ["O", "2a", 0.4724, 0.172, 0.5369], ["Br", "2a", 0.1122, 0.8389, 0.5686]], "relaxed_in": "r²SCAN+rVV10", "starting_structure": "a measured one from the Crystallography Open Database"}, "ground_state": {"method": "r²SCAN+rVV10", "program": "dft", "energy_above_hull_meV_per_atom": 226, "magnetic_order": "none"}, "notes_on_the_results": {"notes": ["Among the atoms of Br, Vzz lies along 2 different directions.", "By Löwdin's projections, Br's p orbital along the axis of Vzz holds 1.20 electrons, and the two across it 1.94 each on average. These counts move charge from anions to cations, so they compare only between sites with like neighbours, and to about 0.03 electron. In our tests such counts followed large changes of a gradient, but not always those of about 10%.", "Where the asymmetry is near 1, Vzz's sign and axis say little.", "The remaining notes are on the crystal's structure and ground state.", "The crystal's relaxation moved far from the starting structure.", "Its volume ends 7% smaller than in the measured structure from which it began. The calculation leaves out thermal and zero-point expansion."]}, "run_times": {"this_property": ["r²SCAN+rVV10 single point with electric field gradients (64 atoms, 72 k-points): 23 s on 16 vCPUs (AMD EPYC).", "r²SCAN+rVV10 single point (64 atoms, 72 k-points): 42 s on 16 vCPUs (AMD EPYC).", "Together these used 17 vCPU-minutes."]}}